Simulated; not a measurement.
{"formula": "MnSnVCl6", "space_group": "P-31c", "property": "magnetic ground state among collinear orders", "method": {"name": "r²SCAN+U+rVV10 (U = 1.7 eV on Mn and 1 eV on V)", "program": "dft", "known_error": "On oxides and halides with a U in our tests, it told rightly whether a magnet has a net moment or is an antiferromagnet in 158 of 184, missed measured ordered moments by 0.3 μB on average, and gave an order to 10 of 11 that really have none. Its competing phases and elements may have used any of our builds. Put on one zero, their energies agreed within 0.13 meV per atom in nine of ten, but about one magnetic run in fifty ended in another state."}, "notes": ["The moments are spins alone, and a site's is that within a sphere whose radius is about 0.4 of its atom's shortest bond.", "The values with spin–orbit coupling rest on a further run, with no atom moved and the spins started along c. All the others leave it out.", "In our tests on five chlorides and bromides, the gap in r²SCAN with a U was up to 1.5 eV too narrow.", "With spin–orbit coupling a gap in r²SCAN+U+rVV10 is usually too narrow, so it needn't be nearer the real one than the gap without."], "caution": "Some of these results are doubtful; see the notes after them.", "structure": {"cell": {"a": 6.471, "c": 12.145}, "sites": [["Mn", "2c", "1/3", "2/3", 0.25], ["Sn", "2b", 0, 0, 0], ["V", "2d", "2/3", "1/3", 0.25], ["Cl", "12i", 0.0047, 0.3638, 0.6332]], "relaxed_in": "r²SCAN+U+rVV10 (U = 1.7 eV on Mn and 1 eV on V)", "starting_structure": "a calculated one from the Alexandria database"}, "values": {"magnetic_order": "antiferromagnetic", "kind_of_order_is_decided_in_this_method": true, "net_moment_μB_per_formula_unit": 0.0, "site_moments_μB": {"Mn": [4.49, -4.49], "V": [2.48, -2.48]}, "with_spin_orbit": {"sizes_of_spin_moments_μB": {"Mn": 4.49, "V": 2.48}}, "without_it_on_the_same_k_points": {"sizes_of_spin_moments_μB": {"Mn": 4.49, "V": 2.48}}, "list_of_orders": [{"order": "the ground state's order (spins opposed in none of the Mn–V pairs at 3.74 Å and all at 6.07 Å)", "energy_meV_per_magnetic_atom": -1.7}, {"order": "spins opposed in 1/3 of the Mn–V pairs at 3.74 Å and none at 6.07 Å", "energy_meV_per_magnetic_atom": -1.1}, {"order": "spins opposed in 1/3 of the Mn–V pairs at 3.74 Å and half at 6.07 Å", "energy_meV_per_magnetic_atom": -0.9}, {"order": "spins opposed in 2/3 of the Mn–V pairs at 3.74 Å and all at 6.07 Å", "energy_meV_per_magnetic_atom": -0.9}, {"order": "Mn opposed to V (spins opposed in all of the Mn–V pairs at 3.74 Å and all at 6.07 Å)", "energy_meV_per_magnetic_atom": -0.4}, {"order": "parallel spins", "energy_meV_per_magnetic_atom": 0}]}, "ground_state": {"method": "r²SCAN+U+rVV10", "program": "dft", "energy_above_hull_meV_per_atom": 29}, "notes_on_the_results": {"notes": ["By their coarse meshes of k-points, the list's energies can be several meV off.", "Spins are parallel out to 3.74 Å, and opposed in all of the Mn–V pairs at 6.07 Å and in none of the Mn–Mn pairs at 6.47 Å. The spins form alternating (001) layers, 6.1 Å apart.", "This is the lowest state found from 14 collinear starts. The list's distances and energies, per Mn or V atom, are from rougher runs with fewer k-points, on the structure relaxed from parallel spins. With the full k-points, and relaxed only where that promised a gain, this state lies 1.7 meV per Mn or V atom below parallel spins. Relaxing this order promised next to no gain, so its structure is the one to which the parallel start relaxed. The list leaves out further states, from −0.9 up."]}}